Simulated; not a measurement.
{"formula": "AgBi3O4Cl2", "space_group": "Amm2", "property": "refractive index and optical absorption", "method": {"name": "r²SCAN by independent particles, moved to HSE06's gap, without excitons, local fields, phonons or spin–orbit coupling", "program": "dft", "known_error": "In our tests on 54 crystals with direct gaps over 1.2 eV, it missed the refractive index measured below the gap by 3% on average, while Abbe numbers were about a quarter too high, and absorption near the edge was often only half the measured."}, "notes": ["If p, d or f levels of Bi form a band edge, spin–orbit coupling mixes them, which can brighten a weak or forbidden transition, though not one that parity forbids, and can shrink the spread between polarisations.", "The onsets share the error of HSE06's gap. In our tests on 56 compounds of Tl, Pb or Bi, HSE06 without spin–orbit coupling missed the measured gap by 0.5 eV on average, and was usually too wide.", "Coordinates of k are in the reciprocal axes of the conventional cell.", "The remaining notes are on the crystal's structure and ground state.", "r²SCAN puts Cu's and Ag's filled d levels too high, so such a compound's gap is typically 0.8 to 1.5 eV too narrow, and can close.", "With spin–orbit coupling a gap in r²SCAN is usually too narrow, so it needn't be nearer the real one than the gap without."], "caution": "Some of these results are doubtful; see the notes after them.", "values": {"refractive_index_at_long_wavelengths": 2.22, "electronic_permittivity": 4.93, "refractive_index_at_589_nm": 2.3, "refractive_index_at_589_nm_by_polarisation": {"along a": 2.33, "along b": 2.33, "along c": 2.22}, "birefringence_at_long_wavelengths": 0.1, "birefringence_at_589_nm": 0.11, "abbe_number": 22, "onset_of_direct_absorption_at_1_per_μm_eV": 3.61, "onset_above_band_gap_eV": 0.5, "onset_of_direct_absorption_at_10_per_μm_eV": 4.73, "direct_absorption_at_589_nm_per_μm": 0, "efficiency_of_an_ideal_solar_cell_0.5_μm_thick_by_direct_absorption_percent": 0.9}, "structure": {"cell": {"a": 5.5, "b": 5.517, "c": 12.144}, "sites": [["Ag", "2a", 0, 0, 0], ["Bi", "2a", 0, 0, 0.2879], ["Bi", "2b", 0.5, 0, 0.4754], ["Bi", "2b", 0.5, 0, 0.79], ["O", "8f", 0.2574, 0.2415, 0.379], ["Cl", "2a", 0, 0, 0.6346], ["Cl", "2b", 0.5, 0, 0.123]], "relaxed_in": "r²SCAN", "starting_structure": "a calculated one, made by putting other elements into a structure from the Materials Project or the Crystallography Open Database and relaxing it with the learned potential PET-OMat"}, "ground_state": {"method": "r²SCAN", "program": "dft", "energy_above_hull_meV_per_atom": 7, "magnetic_order": "none"}, "notes_on_the_results": {"notes": ["Every transition is moved up by 0.95 eV, which makes the least direct gap 3.12 eV, as in HSE06. That is also its band gap, to within 0.02 eV.", "The transition across r²SCAN's least direct gap, at the zone-boundary point k = (0, 0, 1), is forbidden or nearly so: its Kane energy 2|p|²/m is under 0.01 eV. The first transition at that point whose mean Kane energy is 1 eV or more lies 1.72 eV higher.", "Direct absorption that is under 1 per μm, but can still matter in a thick piece, begins at the least direct gap of 3.12 eV.", "Some polarisation reaches 1 per μm at 3.52 eV, and at 3.76 eV all of them do, a spread of 0.23 eV. By axis, it is first reached at 3.52 eV along a, 3.61 eV along b and 3.76 eV along c.", "Up to 10 eV, the mean ε₂, smoothed by 0.1 eV, has a peak of 8.4 at 6.7 eV.", "Sunlight (AM1.5G) offers 1.3 mA/cm² above the band gap of 3.11 eV, of which a film 500 nm thick on a mirror, with no reflection at its front, absorbs 0.4. With only the radiative loss of a perfect absorber with that gap, a film's efficiency would be 0.9%.", "Spin–orbit coupling, which is left out, narrows the least direct gap by 0.27 eV, and may move the onsets by as much.", "The remaining notes are on the crystal's structure and ground state.", "Another structure of this formula, one built by analogy with a form of LiBi₃O₄Cl₂, in space group Cmcm, lies 6 meV per atom below the crystal."]}, "run_times": {"this_property": ["HSE06 single point with band energies (10 atoms, 48 k-points, bands at 3 k-points): 23 s on 16 vCPUs (Intel Xeon).", "r²SCAN single point with independent-particle optics (10 atoms, 96 k-points, 48-point k-mesh for the optics, 88 bands, k·p interpolation between the k-points): 54 s on 4 vCPUs (Intel Xeon).", "r²SCAN single point with independent-particle optics (10 atoms, 96 k-points, 1 k-point for the optics, 17 empty bands): 23 s on 4 vCPUs (Intel Xeon).", "Together these used 11 vCPU-minutes."]}}